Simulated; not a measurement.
{"formula": "Mg3ZnO4", "space_group": "R-3m", "property": "surface energy and band edges", "of": {"face": "(0 1 -1 8)", "termination": "Mg3ZnO4, with Mg3ZnO4 at 2.11 Å beneath it as cut"}, "method": {"name": "r²SCAN on a slab, with HSE06 for the band edges that are marked so", "program": "dft", "known_error": "In our tests on ten faces, ionisation energies were on average 0.4 eV off in HSE06 and 0.8 in r²SCAN, and up to 1.1 and 1.7 too low (MgO), and seven faces' affinities 0.3 and 0.4 eV off on average, and up to 0.9 and 1.2; the surface energy is untested."}, "notes": ["The band edges are the crystal's own, and leave out the face's states in the gap.", "The cut breaks 16.8 Mg–O (2.09 to 2.11 Å) and 5.6 Zn–O (2.13 Å) bonds per nm², for the two new faces together.", "The slab is bare and stoichiometric. A learned potential (PET-OMat) chose its cut and starting positions, from which r²SCAN relaxed it, with its middle held. A reconstruction may have been missed.", "The remaining notes are on the crystal's structure and ground state.", "The gap in r²SCAN is typically 20 to 30% too narrow, by our tests."], "values": {"surface_energy_J_per_m2": 1.02, "ionisation_energy_eV": 5.26, "electron_affinity_eV": 1.14, "ionisation_energy_hse06_eV": 6.0, "electron_affinity_hse06_eV": 0.81, "gap_at_face_eV": 3.46, "filled_surface_states_above_valence_top_eV": 0.11, "empty_surface_states_below_conduction_bottom_eV": 0.55, "tensile_surface_stress_averaged_over_directions_N_per_m": 3.7, "outer_atoms_move_out_from_slab_middle_A": {"O": 0.02, "Mg": -0.03, "Zn": -0.01}}, "structure": {"cell": {"a": 2.987, "c": 29.208}, "sites": [["Mg", "3a", 0, 0, 0], ["Mg", "6c", 0, 0, 0.2503], ["Zn", "3b", 0, 0, 0.5], ["O", "6c", 0, 0, 0.1237], ["O", "6c", 0, 0, 0.3748]], "relaxed_in": "r²SCAN", "starting_structure": "a calculated one from the Materials Project", "slab": {"atoms": 64, "thickness_A": 16.9, "surface_cell": {"a": 2.99, "b": 11.93, "gamma": 90.0}}}, "ground_state": {"method": "r²SCAN", "program": "dft", "energy_above_hull_meV_per_atom": 26, "magnetic_order": "none"}, "run_times": {"this_property": ["The learned potential PET-OMat, first guess at the structure, which DFT may not use (8 atoms): 10 s on 4 vCPUs (AMD EPYC).", "The learned potential PET-OMat, screening and relaxations of candidate slabs, 3 runs (at most 128 atoms): from 56 s (1 face) to 4.0 min (13 faces) on 16 vCPUs (AMD EPYC), summing to 6.3 min.", "r²SCAN relaxation in a fixed cell, 6 runs (cell with vacuum): from 10 s (32 atoms, 12 k-points, 5 steps) to 57 s (128 atoms, 6 k-points, 5 steps) on 16 vCPUs (AMD EPYC), summing to 2.5 min.", "r²SCAN single point, 6 runs: from 8 s (8 atoms, 168 k-points) to 27 s (40 atoms, 14 k-points, cell with vacuum) on 4 vCPUs (AMD EPYC), summing to 92 s.", "r²SCAN single point, 6 runs (cell with vacuum): from 10 s (32 atoms, 21 k-points) to 56 s (128 atoms, 8 k-points) on 16 vCPUs (AMD EPYC), summing to 2.3 min.", "r²SCAN single point with band energies, 3 runs (cell with vacuum): from 32 s (48 atoms, 21 k-points, bands at 27 k-points) to 78 s (128 atoms, 8 k-points, bands at 22 k-points) on 16 vCPUs (AMD EPYC), summing to 2.6 min.", "r²SCAN single point with band energies, 2 runs (8 atoms, bands at 1 k-point): 5 s (100 k-points) and 5 s (98 k-points) on 4 vCPUs (AMD EPYC).", "HSE06 single point with band energies (8 atoms, 100 k-points, bands at 1 k-point): 6 s on 16 vCPUs (AMD EPYC).", "HSE06 single point, 3 runs (cell with vacuum): from 20 s (32 atoms, 10 k-points) to 2.3 min (80 atoms, 6 k-points) on 16 vCPUs (AMD EPYC), summing to 3.5 min.", "Together these used 4.8 vCPU-hours.", "These runs were for 3 cuts of its faces together."]}}